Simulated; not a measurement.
{"formula": "TaV3Mo4", "space_group": "Pmmm", "property": "relaxed structure and formation energy", "method": {"name": "r²SCAN", "program": "dft", "known_error": "On alloys and other crystals with few anions or none in our tests, it missed measured formation enthalpies by 0.05 eV per atom and volumes by 1.5% on average. Its competing phases and elements may have used any of our builds. Put on one zero, their energies agreed within 0.13 meV per atom in nine of ten, but about one magnetic run in fifty ended in another state."}, "notes": ["A learned potential took the relaxation's first steps, and DFT finished it. No distortion of lower symmetry was looked for, except any that an order of spins or orbitals brings, so the crystal may be unstable against one.", "The values with spin–orbit coupling rest on a further run, with no atom moved. All the others leave it out.", "The hull is built from a list of measured and predicted phases of these elements, in the same method. Most of those were relaxed by a learned potential and then loosely by DFT, which in a few left the potential's cell as it was.", "In our tests the cohesive energies of 22 transition metals missed by 0.4 eV per atom on average, and a compound carries its elements' errors in proportion.", "The states at the Fermi level are averaged over about 0.1 eV.", "A label such as V1 counts that element's sites, in the structure's order.", "The formation energy is relative to bcc Ta, bcc V and bcc Mo.", "Our list of phases has no other structure of this formula, so none was compared."], "structure": {"cell": {"a": 3.111, "b": 4.406, "c": 8.711}, "sites": [["Ta", "1a", 0, 0, 0], ["V", "1c", 0, 0, 0.5], ["V", "2r", 0, 0.5, 0.255], ["Mo", "1f", 0.5, 0.5, 0], ["Mo", "1h", 0.5, 0.5, 0.5], ["Mo", "2s", 0.5, 0, 0.2601]], "relaxed_in": "r²SCAN", "before_relaxation": {"source": "a calculated one from the Alexandria database", "space_group": "Pmmm", "cell": {"a": 3.115, "b": 4.439, "c": 8.768}, "sites": [["Ta", "1a", 0, 0, 0], ["V", "1c", 0, 0, 0.5], ["V", "2r", 0, 0.5, 0.2552], ["Mo", "1f", 0.5, 0.5, 0], ["Mo", "1h", 0.5, 0.5, 0.5], ["Mo", "2s", 0.5, 0, 0.2598]]}}, "values": {"formation_energy_eV_per_atom": -0.119, "energy_above_hull_meV_per_atom": 35, "cohesive_energy_eV_per_atom": 5.68, "band_gap_eV": 0.0, "states_at_fermi_level_per_eV_per_atom": 0.65, "unenhanced_sommerfeld_coefficient_mJ_per_K2_per_mol_of_atoms": 1.53, "density_g_per_cm3": 9.98, "volume_Å3_per_atom": 14.92, "magnetic_order": "none", "formation_energy_with_spin_orbit_eV_per_atom": -0.121, "band_gap_with_spin_orbit_eV": 0.0, "states_at_fermi_level_with_spin_orbit_per_eV_per_atom": 0.64, "dimensions_of_bonding": 3, "is_polar": false, "nearest_neighbours_Å": {"V–Mo": 2.6, "Ta–Mo": 2.7}, "neighbours": {"Ta": "8 Mo (4 at 2.70 and 4 at 2.75 Å), 2 Ta at 3.11 Å and 4 V at 3.13 Å", "V1": "8 Mo (4 at 2.60 and 4 at 2.70 Å) and 6 V (4 at 3.07 and 2 at 3.11 Å)", "V2": "8 Mo (2 at 2.64, 4 at 2.70 and 2 at 2.71 Å), 4 V (2 at 3.07 and 2 at 3.11 Å) and 2 Ta at 3.13 Å", "Mo1": "4 Ta at 2.70 Å, 4 V at 2.71 Å and 6 Mo (2 at 3.11 and 4 at 3.16 Å)", "Mo2": "8 V (4 at 2.64 and 4 at 2.70 Å) and 6 Mo (4 at 3.04 and 2 at 3.11 Å)", "Mo3": "6 V (2 at 2.60 and 4 at 2.70 Å), 2 Ta at 2.75 Å and 6 Mo (2 at 3.04, 2 at 3.11 and 2 at 3.16 Å)"}, "lowest_mixture_of_other_formulas": [{"formula": "V2Mo3", "space_group": "R-3m", "share_of_atoms": 0.649, "formation_energy_eV_per_atom": -0.137, "structure_is_from": "Alexandria"}, {"formula": "Ta2V3Mo", "space_group": "R-3m", "share_of_atoms": 0.231, "formation_energy_eV_per_atom": -0.18, "structure_is_from": "Alexandria"}, {"formula": "Ta2Mo3", "space_group": "I4/mmm", "share_of_atoms": 0.12, "formation_energy_eV_per_atom": -0.199, "structure_is_from": "Alexandria"}], "energy_above_that_mixture_meV_per_atom": 35}, "notes_on_the_results": {"notes": ["The relaxed crystal is itself among the listed phases, one from Alexandria.", "No lower state came from starting with parallel or opposed spins."]}, "run_times": {"relaxation_and_ground_state": ["The learned potential PET-OMat, first guess at the structure, which DFT may not use (8 atoms): 9 s on 4 vCPUs (Intel Xeon).", "r²SCAN single point, 11 runs (8 atoms): from 9 s (280 k-points, light settings) to 23 s (270 k-points, spin-polarised, light settings) on 4 vCPUs (AMD EPYC), summing to 3.0 min.", "r²SCAN single point, 4 runs (16 atoms, spin-polarised, light settings): from 12 s (144 k-points) to 16 s (128 k-points) on 16 vCPUs (AMD EPYC), summing to 57 s.", "r²SCAN relaxation, 2 runs (8 atoms): 8 s (288 k-points, 5 steps) and 17 s (704 k-points, 7 steps) on 16 vCPUs (AMD EPYC).", "r²SCAN single point with band energies (8 atoms, 378 k-points, bands at 304 k-points): 7 s on 16 vCPUs (AMD EPYC).", "r²SCAN single point with density of states (8 atoms, 216 k-points, 1,728-point k-mesh for the density of states): 10 s on 16 vCPUs (AMD EPYC).", "r²SCAN+SOC single point with density of states (8 atoms, 216 k-points, 1,728-point k-mesh for the density of states): 30 s on 16 vCPUs (AMD EPYC).", "Together these used 47 vCPU-minutes."]}}